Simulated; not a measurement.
{"formula": "Ga3AlN4", "space_group": "Cm", "property": "core-level binding energy in X-ray photoemission", "of": {"line": "N 1s"}, "method": {"name": "HSE06 without the valence electrons' spin–orbit coupling, with a core electron taken out of one atom in a supercell of 64 atoms, and the valence electrons relaxed (ΔSCF)", "program": "dft", "known_error": "In our tests without moments, this calculation in HSE06 missed 25 measured lines of B to Ti by 0.45 eV on average, mostly on the low side."}, "notes": ["The hole leaves the supercell charged. The DFT code adds 0.45 eV for its periodic images, with the electrons' permittivity of 5.0 to 5.2 that it gives in r²SCAN.", "Counted from the valence band's top, an energy tells as much of that top as of the atom's charge, and a spectrum that is counted from the Fermi level would lie higher.", "The sites of N are numbered as the structure lists them, and a value without a site is the mean over its atoms.", "The energies are the calculation's own, with no measured line to set their scale. In the supercell, the DFT code's search for a lower state of the electrons was off. Satellites, vibrations and surfaces are left out.", "The remaining notes are on the crystal's structure and ground state.", "The gap in r²SCAN is typically 20 to 30% too narrow, by our tests."], "structure": {"cell": {"a": 11.647, "b": 3.164, "c": 5.477, "beta": 118.05}, "sites": [["Ga", "2a", 0, 0, 0], ["Ga", "2a", 0.2487, 0, 0.5817], ["Ga", "2a", 0.498, 0, 0.4964], ["Al", "2a", 0.7482, 0, 0.0808], ["N", "2a", 0.1908, 0, 0.1837], ["N", "2a", 0.4379, 0, 0.7712], ["N", "2a", 0.6879, 0, 0.6937], ["N", "2a", 0.9332, 0, 0.2651]], "relaxed_in": "r²SCAN", "starting_structure": "an ordered model of a disordered alloy, made by putting other elements into a structure from the Materials Project or the Crystallography Open Database and relaxing it with the learned potential PET-OMat"}, "values": {"binding_energy_from_the_valence_band_top_eV": 394.48, "binding_energy_from_the_valence_band_top_by_site_eV": {"N1": 394.47, "N2": 394.5, "N3": 394.49, "N4": 394.48}, "counted_from": "the valence band's top"}, "ground_state": {"method": "r²SCAN", "program": "dft", "energy_above_hull_meV_per_atom": 4, "magnetic_order": "none"}, "notes_on_the_results": {"notes": ["The same calculation in plain r²SCAN gives a mean of 395.51 eV. Part of that difference is the core's own, and alike in all of the element's crystals."]}, "run_times": {"this_property": ["HSE06 single point (8 atoms, 64 k-points): 12 s on 16 vCPUs (AMD EPYC).", "r²SCAN DFPT permittivity and Born charges with their ground state (8 atoms, 243 k-points, further k-points of its own for the field's response): 14 s on 16 vCPUs (AMD EPYC).", "pydefect, image-charge correction: 2 s on 4 vCPUs (AMD EPYC).", "HSE06 ΔSCF core-level binding energy from a ground state and a spin-polarised core-hole run, 4 runs (64 atoms, 8 k-points): 18 to 23 min each on 16 vCPUs (AMD EPYC), summing to 81 min.", "r²SCAN single point (8 atoms, 64 k-points): 4 s on 4 vCPUs (AMD EPYC).", "r²SCAN ΔSCF core-level binding energy from a ground state and a spin-polarised core-hole run, 4 runs (64 atoms, 8 k-points): 34 to 53 s each on 16 vCPUs (AMD EPYC), summing to 3.1 min.", "Together these used 23 vCPU-hours."]}}